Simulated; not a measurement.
{"formula": "K2BiF8", "space_group": "C2/m", "property": "refractive index and optical absorption", "method": {"name": "r²SCAN by independent particles, moved to HSE06's gap, without excitons, local fields, phonons or spin–orbit coupling", "program": "dft", "known_error": "We have no test on magnets, and in our tests on 54 other crystals with direct gaps over 1.2 eV, it missed the refractive index measured below the gap by 3% on average."}, "notes": ["In a magnet one shift for all transitions is crude, and those within an ion's own shell, which colour many such crystals, are missing. If p, d or f levels of Bi form a band edge, spin–orbit coupling mixes them, which can brighten a weak or forbidden transition, though not one that parity forbids, and can shrink the spread between polarisations.", "The onsets share the error of HSE06's gap. We have no test on such magnets, and in our tests on 44 magnetic insulators of 3d metals HSE06 missed the measured gap by 0.7 eV on average.", "Coordinates of k are in the reciprocal axes of the conventional cell.", "The remaining notes are on the crystal's structure and ground state.", "Where the moments lie on non-metals, the gap in r²SCAN can be far narrower than a hybrid functional's.", "r²SCAN can choose the wrong magnetic order, or give one to a crystal that really has none."], "caution": "Some of these results are doubtful; see the notes after them.", "structure": {"cell": {"a": 10.71, "b": 7.914, "c": 4.905, "beta": 104.67}, "sites": [["K", "4i", 0.3332, 0, 0.5723], ["Bi", "2a", 0, 0, 0], ["F", "4i", 0.1145, 0, 0.7369], ["F", "4i", 0.4351, 0, 0.1142], ["F", "8j", 0.1172, 0.1742, 0.2318]], "relaxed_in": "r²SCAN", "starting_structure": "a calculated one from the Alexandria database"}, "values": {"refractive_index_at_long_wavelengths": 1.46, "electronic_permittivity": 2.14, "refractive_index_at_589_nm": 1.48, "refractive_index_at_589_nm_by_polarisation": {"along b": 1.42, "at 47° from c": 1.44, "at 32° from a": 1.59}, "birefringence_at_long_wavelengths": 0.138, "birefringence_at_589_nm": 0.166, "abbe_number": 29, "onset_of_direct_absorption_at_1_per_μm_eV": 4.09, "onset_above_band_gap_eV": 0.25, "onset_of_direct_absorption_at_10_per_μm_eV": 4.76, "direct_absorption_at_589_nm_per_μm": 0, "efficiency_of_an_ideal_solar_cell_0.5_μm_thick_by_direct_absorption_percent": 0.0}, "ground_state": {"method": "r²SCAN", "program": "dft", "energy_above_hull_meV_per_atom": 76, "magnetic_order": "ferromagnetic", "kind_of_order_is_decided_in_this_method": false}, "notes_on_the_results": {"notes": ["Every transition is moved up by 1.55 eV, which makes the least direct gap 3.84 eV, as in HSE06. That is also its band gap.", "The transition across r²SCAN's least direct gap, at a point near k = (0.33, 0, −0.13), is forbidden or nearly so: its Kane energy 2|p|²/m is under 0.01 eV. No transition at that point up to 3.0 eV higher has a mean Kane energy of 1 eV.", "Some polarisation reaches 1 per μm at 4.07 eV, but from 4.18 to 4.62 eV none does, and only at 5.28 eV do they all. The first polarisation lies at 36° from c and the last at 41° from a, 80° apart. In between, the strongest absorption falls back to 0.08 per μm, at 4.30 eV.", "Up to 11 eV, the mean ε₂, smoothed by 0.1 eV, has peaks of 3.7 at 5.0 eV, 1.4 at 6.7 eV and 5.5 at 8.7 eV.", "A weaker band lies below the main absorption, and the onset at 1 per μm may be either's.", "The remaining notes are on the crystal's structure and ground state.", "The magnetic order is undecided, since the lowest states are too close to rank with confidence."]}, "run_times": {"this_property": ["HSE06 single point with band energies (11 atoms, 36 k-points, bands at 6 k-points, spin-polarised): 31 s on 16 vCPUs (Intel Xeon).", "r²SCAN single point with independent-particle optics (11 atoms, 256 k-points, 86 bands, k·p interpolation between the k-points, spin-polarised): 26 s on 16 vCPUs (AMD EPYC).", "r²SCAN single point with independent-particle optics (11 atoms, 256 k-points, 1 k-point for the optics, 18 empty bands, spin-polarised): 52 s on 16 vCPUs (Intel Xeon).", "Together these used 29 vCPU-minutes."]}}